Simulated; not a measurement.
{"formula": "Na2CaCoF6", "space_group": "P2_1/c", "property": "magnetic ground state among collinear orders", "method": {"name": "r²SCAN+U (U = 2.3 eV on Co)", "program": "dft", "known_error": "On oxides and halides with a U in our tests, it told rightly whether a magnet has a net moment or is an antiferromagnet in 158 of 184, missed measured ordered moments by 0.3 μB on average, and gave an order to 10 of 11 that really have none. Its competing phases and elements may have used any of our builds. Put on one zero, their energies agreed within 0.13 meV per atom in nine of ten, but about one magnetic run in fifty ended in another state."}, "notes": ["The moments are spins alone, and a site's is that within a sphere whose radius is about 0.4 of its atom's shortest bond.", "This is the lowest state found from nine collinear starts.", "In our tests on five chlorides and bromides, the gap in r²SCAN with a U was up to 1.5 eV too narrow. We have tested no fluoride, whose gap may be several eV too narrow."], "caution": "Some of these results are doubtful; see the notes after them.", "values": {"magnetic_order": "ferromagnetic", "kind_of_order_is_decided_in_this_method": false, "net_moment_μB_per_formula_unit": 3.0, "magnetisation_T": 0.27, "site_moments_μB": {"Co": 2.64}}, "structure": {"cell": {"a": 5.55, "b": 5.793, "c": 9.71, "beta": 124.23}, "sites": [["Na", "4e", 0.2705, 0.061, 0.7506], ["Ca", "2a", 0, 0, 0], ["Co", "2d", 0.5, 0, 0.5], ["F", "4e", 0.1336, 0.0639, 0.2628], ["F", "4e", 0.2709, 0.6843, 0.0671], ["F", "4e", 0.3928, 0.2061, 0.0704]], "relaxed_in": "r²SCAN+U (U = 2.3 eV on Co)", "starting_structure": "a calculated one from the Alexandria database"}, "ground_state": {"method": "r²SCAN+U", "program": "dft", "energy_above_hull_meV_per_atom": 43}, "notes_on_the_results": {"notes": ["The lowest orders that were compared lie within 1 meV per magnetic atom of each other, so in this method the crystal would order only below about 10 K, if at all, unless other pairs of spins couple more strongly.", "The magnetic order is undecided, since the lowest states are too close to rank with confidence. One of them has opposed spins and no net moment, and the values are for another.", "The electrons with a U may settle in several states, and this is the lowest that a search found in this cell."]}}